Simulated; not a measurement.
{"material": "amorphous SiO₂/largely crystalline HfO₂ with an oxide layer of 50% Ge and 50% Pm", "family": "dipole layers between amorphous silica and largely crystalline hafnia", "design": {"dopant": "Pm", "codopant": "Ge", "share": 50}, "added_cations_1e14_per_cm2": {"Ge": 3.63, "Pm": 3.63}, "method": "Learned potentials made this structure. NEP89 quenched the two films, and PET-MAD relaxed them, and then, with every mass set to 25 u, melted the middle of the stack at 5000 K, held it at 3200 K for 4.5 ps, cooled it to 1400 K in 9 ps and then to 100 K, and relaxed it. r²SCAN in our DFT code at 500 eV (PAW, Γ point, dipole correction) then relaxed it for up to 12 steps, towards 0.12 eV/Å. Atoms tagged 0 stayed where the potentials put them, and those tagged 2 moved as one body. The undoped stacks' and crystalline oxides' values were calculated beforehand in our DFT code, with the same PAW files. A threshold shift is the vacuum step of a blank, which is the same stack with a layer of HfO₂, less this stack's. The learned potential is poor for open 4f shells, so it melted La in place of Pm, and only the DFT relaxation tells the two apart. There Pm is trivalent, with its 4f electrons held in the core, so their levels are left out of the gap.", "check_against_measurements": "This method missed its check: for six elements, differences between mean shifts were 0.32 V off, where 0.25 was allowed and predicting no change gives 0.44. That supports a large change's direction, and not its size. The other quantities are unchecked. No measured shift was compared for Ge. No measured shift was compared for Pm.", "limits": "There is no silicon channel, gate metal or fixed charge, and the layer was put at the interface by hand. The potentials have no explicit long-range electrostatics. PET-MAD's energies favour large dipoles more than r²SCAN's do, so it probably exaggerates differences between layers. The slab's free faces can set its gap. The melt's height is fixed by an assumed volume for each oxide, which the added thickness mostly repeats.", "note": "This is one small glass. Its step scatters from glass to glass by 0.6 to 1.2 V, depending on the layer, so only the mean of many is a prediction. A state's shares are as our DFT code divides it among the atoms, and another division would give other shares.", "caution": "Some of these results are doubtful; see the notes after them.", "zero_of_the_shifts": "The blank only adds HfO₂ to HfO₂, which should shift nothing, yet its vacuum step lies 0.26 ± 0.05 V from that of the stack with no layer, for an unknown cause. So the zero of these shifts is unsure by about that much, and those from the blank were mostly more negative than the measured ones. This layer's mean shift is negative from the blank and positive from the stack with no layer, so the calculation doesn't show which way it moves a threshold.", "threshold_shift_of_all_cells_V": {"mean": -0.233, "standard_error": 0.072, "cells": 126, "mean_from_the_stack_with_no_layer": 0.036}, "r2SCAN": {"vacuum_step_hafnia_less_silica_eV": -2.523, "slab_gap_eV": 3.167, "highest_filled_state_shares": {"O": 0.95, "Si": 0.03, "Hf": 0.0, "Ge": 0.01, "Pm": 0.01}, "lowest_empty_state_shares": {"O": 0.39, "Si": 0.0, "Hf": 0.61, "Ge": 0.0, "Pm": 0.0}, "threshold_shift_V": 0.6, "largest_force_left_eV_per_angstrom": 0.085, "dopants": {"Ge": {"effective_coordination_number": 4.14, "oxygen_bond_angstrom": 1.774, "share_of_its_oxygens_on_Si": 0.31, "share_of_its_oxygens_on_Hf": 0.38}, "Pm": {"effective_coordination_number": 5.58, "oxygen_bond_angstrom": 2.365, "share_of_its_oxygens_on_Si": 0.55, "share_of_its_oxygens_on_Hf": 0.32}}, "Si_O_Si_bridges": 40, "oxygens_on_one_Si": 16, "O_O_bonds": 0}, "structure_from_the_learned_potentials": {"cell_angstrom": [10.5, 10.5, 29.0], "elements": "O O O O O Si O Si O O O O Si O Si O Si O Si O O O O Si O Si Si Si O Si O O O Si O Si Si O Si Si O O Si O O Si O Si O O O O O O O Si Si O O O O Si O O O O O O Si O O Si O O O O Hf O Hf Hf Hf Hf O O O O O O O Hf O O O O O O Hf O Hf Hf O O O O O O Hf O O O O Hf O Hf O O O Hf O Hf O O O O Hf O O O O O Hf Hf Hf O O Hf Hf O O Hf O Hf Hf Hf Ge Pm Ge Pm O Ge O O Pm O O Pm O O Ge O O O O O O O", "tags": "1110100010101001100111111110100100011111110100100011001110100000010000101121112222212122212111212212111121221121212122222211221222121111121121121111111111111111111111", "positions_angstrom": [[5.465, 0.68, 10.414], [2.149, 7.743, 9.663], [3.681, 4.403, 12.434], [7.817, 4.798, 7.866], [7.416, 0.546, 18.418], [1.522, 1.25, 6.116], [5.402, 3.393, 7.609], [4.64, 0.647, 6.247], [3.817, 1.673, 12.258], [2.52, 8.545, 5.296], [4.346, 4.56, 9.707], [1.077, 5.396, 6.596], [4.926, 10.302, 9.174], [9.558, 6.74, 7.828], [8.636, 4.002, 6.71], [9.434, 0.978, 9.004], [2.122, 6.827, 10.973], [3.071, 0.876, 6.002], [10.462, 2.067, 8.469], [8.29, 8.974, 14.009], [1.589, 5.362, 10.411], [7.473, 6.79, 9.401], [3.731, 6.643, 11.285], [7.843, 1.706, 12.456], [8.238, 7.378, 16.23], [0.338, 4.368, 10.487], [6.959, 6.723, 12.446], [1.106, 8.886, 6.013], [0.041, 4.074, 12.082], [4.436, 5.568, 5.614], [0.708, 10.421, 5.553], [0.563, 2.98, 9.692], [4.964, 9.688, 5.613], [10.241, 6.297, 6.408], [1.336, 2.779, 5.51], [7.413, 8.182, 15.06], [4.42, 5.16, 11.232], [8.344, 9.254, 9.64], [4.998, 0.696, 11.957], [9.285, 10.431, 10.232], [1.394, 7.305, 12.297], [7.86, 3.282, 12.088], [2.011, 4.146, 6.142], [0.058, 9.877, 10.957], [1.316, 8.785, 7.64], [4.153, 4.334, 8.094], [0.11, 9.315, 15.431], [5.995, 3.208, 6.085], [0.04, 7.7, 5.63], [4.352, 5.691, 7.235], [9.492, 5.094, 9.928], [6.912, 8.046, 11.53], [7.597, 3.036, 5.979], [9.241, 5.176, 5.741], [3.327, 10.017, 9.346], [0.733, 9.312, 16.837], [7.117, 8.278, 9.928], [9.753, 3.099, 7.451], [5.905, 5.588, 11.893], [5.626, 4.54, 5.22], [3.855, 8.33, 7.534], [4.02, 8.399, 5.905], [4.667, 7.1, 5.168], [5.421, 1.825, 5.481], [1.115, 1.322, 7.661], [5.808, 8.926, 9.233], [2.792, 3.655, 7.496], [5.012, 0.698, 7.831], [2.661, 8.774, 8.557], [3.067, 4.83, 5.1], [4.605, 9.702, 12.54], [8.626, 5.834, 8.796], [8.458, 6.071, 12.498], [3.015, 2.371, 16.629], [2.171, 1.924, 23.898], [8.412, 0.761, 11.34], [5.632, 6.522, 18.06], [5.57, 5.629, 20.149], [7.421, 8.322, 23.471], [2.169, 5.735, 22.376], [0.42, 8.323, 23.474], [0.421, 3.071, 23.473], [7.421, 6.849, 22.083], [0.289, 0.075, 17.936], [0.42, 9.573, 21.889], [5.889, 3.036, 20.047], [0.421, 1.6, 22.084], [5.671, 7.177, 23.897], [0.421, 4.323, 21.891], [2.285, 1.238, 18.031], [9.168, 9.616, 23.845], [6.533, 7.084, 14.004], [2.152, 4.991, 20.073], [5.73, 2.496, 17.216], [9.169, 1.924, 23.897], [8.872, 3.08, 19.485], [3.921, 8.322, 23.475], [7.419, 1.599, 22.083], [5.539, 1.467, 18.864], [5.67, 5.735, 22.375], [8.766, 2.041, 16.518], [4.49, 4.722, 17.866], [5.654, 10.361, 20.279], [7.401, 5.435, 18.097], [2.17, 7.175, 23.9], [9.294, 0.252, 20.171], [5.669, 0.486, 22.373], [9.17, 7.175, 23.899], [6.318, 9.209, 15.813], [5.134, 3.052, 14.871], [3.918, 4.321, 21.892], [3.662, 9.307, 19.824], [7.42, 9.572, 21.888], [0.466, 9.194, 19.767], [3.918, 9.572, 21.89], [2.083, 8.148, 20.105], [2.168, 9.617, 23.848], [2.169, 0.486, 22.374], [0.42, 6.85, 22.084], [9.17, 0.487, 22.372], [5.67, 1.926, 23.898], [5.669, 4.367, 23.85], [3.333, 8.355, 14.743], [3.577, 2.335, 19.229], [7.42, 3.071, 23.474], [3.92, 1.599, 22.085], [9.11, 5.512, 20.295], [3.92, 6.848, 22.087], [7.418, 4.322, 21.89], [2.167, 4.366, 23.85], [7.407, 4.401, 19.81], [9.17, 5.736, 22.375], [7.575, 9.491, 19.781], [1.881, 0.064, 13.469], [7.004, 7.969, 18.648], [9.333, 1.513, 18.39], [3.98, 4.189, 19.787], [9.17, 4.365, 23.847], [9.205, 8.196, 19.777], [4.322, 8.964, 16.465], [5.671, 9.617, 23.847], [0.254, 4.354, 19.551], [8.976, 6.909, 18.036], [3.92, 3.071, 23.475], [4.338, 3.566, 16.389], [2.733, 2.683, 13.898], [3.393, 9.891, 13.823], [6.465, 1.181, 15.348], [0.716, 2.53, 18.638], [9.594, 2.529, 15.039], [5.014, 7.001, 16.263], [4.255, 0.213, 15.168], [0.008, 9.071, 13.122], [0.276, 8.115, 17.843], [8.593, 1.512, 13.907], [4.111, 6.222, 14.1], [3.275, 4.698, 15.431], [2.315, 9.672, 17.023], [8.978, 4.439, 12.798], [2.124, 0.209, 20.017], [6.336, 1.2, 12.82], [10.295, 5.411, 18.013], [0.728, 2.221, 15.011], [4.317, 8.03, 18.453], [9.089, 4.153, 14.52], [4.21, 0.082, 18.13]]}, "structure_after_r2SCAN": {"cell_angstrom": [10.5, 10.5, 29.0], "elements": "O O O O O Si O Si O O O O Si O Si O Si O Si O O O O Si O Si Si Si O Si O O O Si O Si Si O Si Si O O Si O O Si O Si O O O O O O O Si Si O O O O Si O O O O O O Si O O Si O O O O Hf O Hf Hf Hf Hf O O O O O O O Hf O O O O O O Hf O Hf Hf O O O O O O Hf O O O O Hf O Hf O O O Hf O Hf O O O O Hf O O O O O Hf Hf Hf O O Hf Hf O O Hf O Hf Hf Hf Ge Pm Ge Pm O Ge O O Pm O O Pm O O Ge O O O O O O O", "tags": "1110100010101001100111111110100100011111110100100011001110100000010000101121112222212122212111212212111121221121212122222211221222121111121121121111111111111111111111", "positions_angstrom": [[5.363, 0.659, 10.419], [2.232, 7.678, 9.642], [3.617, 4.179, 12.423], [7.817, 4.798, 7.866], [7.308, 0.011, 18.315], [1.522, 1.25, 6.116], [5.402, 3.393, 7.609], [4.64, 0.647, 6.247], [3.498, 1.449, 12.12], [2.52, 8.545, 5.296], [4.264, 4.599, 9.71], [1.077, 5.396, 6.596], [4.912, 10.289, 9.154], [9.558, 6.74, 7.828], [8.636, 4.002, 6.71], [9.428, 0.955, 8.957], [1.956, 6.825, 10.97], [3.071, 0.876, 6.002], [10.462, 2.067, 8.469], [8.108, 9.046, 14.239], [1.461, 5.336, 10.459], [7.486, 6.809, 9.399], [3.482, 6.522, 11.527], [7.538, 1.73, 12.386], [8.17, 7.039, 16.191], [0.225, 4.322, 10.53], [6.841, 6.671, 12.44], [1.106, 8.886, 6.013], [-0.143, 3.992, 12.102], [4.436, 5.568, 5.614], [0.708, 10.421, 5.553], [0.522, 2.957, 9.722], [4.964, 9.688, 5.613], [10.241, 6.297, 6.408], [1.336, 2.779, 5.51], [7.341, 7.975, 15.136], [4.249, 5.086, 11.266], [8.392, 9.239, 9.792], [4.77, 0.578, 11.912], [9.142, 10.591, 10.294], [1.041, 7.441, 12.1], [7.561, 3.332, 12.155], [2.011, 4.146, 6.142], [-0.152, 10.291, 11.245], [1.316, 8.785, 7.64], [4.153, 4.334, 8.094], [0.133, 8.549, 15.302], [5.995, 3.208, 6.085], [0.04, 7.7, 5.63], [4.352, 5.691, 7.235], [9.407, 5.058, 9.952], [6.837, 8.003, 11.544], [7.597, 3.036, 5.979], [9.241, 5.176, 5.741], [3.31, 10.013, 9.339], [0.631, 8.703, 16.742], [7.125, 8.282, 9.954], [9.753, 3.099, 7.451], [5.722, 5.573, 11.95], [5.626, 4.54, 5.22], [3.855, 8.33, 7.534], [4.02, 8.399, 5.905], [4.667, 7.1, 5.168], [5.421, 1.825, 5.481], [1.115, 1.322, 7.661], [5.842, 8.945, 9.222], [2.792, 3.655, 7.496], [5.012, 0.698, 7.831], [2.661, 8.774, 8.557], [3.067, 4.83, 5.1], [4.476, 9.549, 12.464], [8.626, 5.834, 8.796], [8.332, 6.012, 12.501], [2.827, 1.867, 16.517], [2.02, 1.315, 23.79], [8.046, 0.978, 11.107], [5.488, 5.973, 17.99], [5.431, 5.052, 20.063], [7.27, 7.713, 23.363], [2.018, 5.126, 22.268], [0.269, 7.714, 23.366], [0.27, 2.462, 23.365], [7.27, 6.24, 21.975], [0.12, -0.483, 17.748], [0.269, 8.964, 21.781], [5.758, 2.471, 19.901], [0.27, 0.991, 21.976], [5.521, 6.568, 23.789], [0.27, 3.714, 21.783], [2.149, 0.695, 17.908], [9.017, 9.007, 23.736], [6.457, 6.99, 14.014], [2.009, 4.411, 19.984], [5.603, 1.891, 17.046], [9.018, 1.315, 23.789], [8.738, 2.522, 19.377], [3.77, 7.712, 23.366], [7.268, 0.99, 21.975], [5.425, 0.912, 18.71], [5.519, 5.126, 22.267], [8.662, 1.655, 16.41], [4.378, 4.152, 17.77], [5.517, 9.814, 20.173], [7.273, 4.899, 17.99], [2.019, 6.566, 23.792], [9.171, -0.312, 20.067], [5.518, -0.123, 22.265], [9.019, 6.566, 23.791], [6.221, 8.85, 16.003], [4.925, 2.484, 14.734], [3.767, 3.712, 21.784], [3.515, 8.765, 19.714], [7.269, 8.963, 21.779], [0.326, 8.649, 19.654], [3.767, 8.962, 21.782], [1.943, 7.608, 20.011], [2.017, 9.008, 23.74], [2.019, -0.123, 22.266], [0.27, 6.24, 21.976], [9.019, -0.122, 22.264], [5.519, 1.317, 23.79], [5.519, 3.758, 23.742], [3.339, 7.889, 14.59], [3.446, 1.768, 19.114], [7.269, 2.462, 23.366], [3.77, 0.99, 21.976], [8.964, 4.949, 20.191], [3.769, 6.239, 21.979], [7.267, 3.713, 21.782], [2.016, 3.757, 23.742], [7.276, 3.84, 19.69], [9.02, 5.127, 22.266], [7.439, 8.95, 19.671], [1.813, -0.23, 13.633], [6.862, 7.397, 18.607], [9.197, 0.979, 18.237], [3.84, 3.61, 19.671], [9.019, 3.756, 23.739], [9.066, 7.645, 19.684], [4.221, 8.48, 16.405], [5.52, 9.008, 23.739], [0.11, 3.785, 19.428], [8.845, 6.379, 17.963], [3.769, 2.462, 23.367], [4.197, 3.018, 16.258], [2.566, 2.441, 13.803], [3.314, 9.504, 13.798], [6.383, 0.657, 15.169], [0.575, 1.963, 18.53], [9.385, 2.355, 14.945], [4.959, 6.514, 16.193], [4.22, -0.295, 15.171], [-0.117, 9.075, 13.123], [0.168, 7.548, 17.789], [8.339, 1.415, 13.791], [4.174, 5.799, 14.117], [3.207, 4.248, 15.343], [2.197, 9.106, 16.973], [8.804, 4.372, 12.833], [1.958, -0.342, 19.912], [6.09, 1.098, 12.801], [10.156, 4.851, 17.91], [0.507, 2.053, 14.717], [4.185, 7.47, 18.387], [8.888, 4.021, 14.552], [4.06, -0.461, 18.052]]}, "notes_on_the_results": {"known_limit": "Where our DFT code holds a lanthanide's 4f shell in the core, it uses pslibrary's PAW files with an added f projector. That projector was set by agreement with VASP, so a repeat in VASP isn't wholly independent. "}, "run_times": ["melt and quench of 2 cells with the learned potential PET-MAD, 64 runs (166 atoms): 2,229 to 7,440 s each on 4 vCPUs (AMD EPYC, Intel Xeon).", "r²SCAN relaxation in our DFT code, 127 runs (166 atoms): 146 to 2,264 s each on 16 vCPUs (AMD EPYC, Intel Xeon).", "HSE06 single point in our DFT code, 4 runs (166 atoms): 524 to 1,050 s each on 16 vCPUs (AMD EPYC, Intel Xeon)."]}